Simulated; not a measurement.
{"title": "Ca dissolved in Mo₃Si", "series": ["Ca in silicides, on a metal's site", "Ca in silicides, on a non-metal's site", "Guests in Mo₃Si, on the Mo site", "Guests in Mo₃Si, on the Si site"], "method": "Plane-wave PAW DFT in our DFT code, in a neutral periodic cell of the ideal crystal, of fixed size, at 0 K, with no zero-point energy or spin–orbit coupling. The learned potential PET-MAD-S 1.6 proposed starting structures, and gives none of the values. r²SCAN relaxed them with quicker settings: a 2×2×2 k-mesh, a smearing of 0.2 eV, coarser grids, larger cores for a host's late metals, and plane waves that fade out around 390 eV. r²SCAN's energies are single points at those structures, on a 5×5×5 mesh (interpolated from a coarser one) with that cutoff at 450 eV and a search for lower electronic and magnetic states, and are extrapolated from a smearing of 0.1 eV to none. PBEsol, RPBE and optB86b-vdW gave single points on the coarse mesh, with spin only where r²SCAN has moments and with those structures stretched to each one's own lattice, and take r²SCAN's correction for the mesh.", "definitions": "A solution energy is that of putting one guest atom in the crystal, and is positive where that costs energy. The guest comes from face-centred cubic Ca. A removed host atom goes to a reservoir at either of two limits. Each is where the host meets that pure element (body-centred cubic Mo; diamond-cubic Si) or, if that comes first, where the other element's vacancies cost nothing. Each method has its own limits, which are named as in r²SCAN. These are outer bounds, which ignore antisites, the host's other compounds and any that the guest would form. A relaxation volume is by how much the defect would swell a free crystal, from the cell's pressure. The strain energy is roughly what that swelling would take off the solution energy, and hasn't been taken off. A route's highest saddle includes the making of any vacancy, and so is its activation energy in equilibrium, along its easiest direction. Routes and sites that aren't listed aren't compared, and may be lower.", "known_errors": "These solution energies haven't been checked against measurements. In compounds, activation energies were on average 51% off the measured ones, and 9 of 10 were too high. That misses our mark for the values. In tests, a final mesh 1.6 times as dense moved 9 solution energies by 0.03 eV on average (0.9% of their size, and 0.06 eV at most). Cells of twice the size moved 15 solution energies by 0.05 eV on average (1.4% of their size, and 0.19 eV at most). VASP in our DFT code's place moved 9 solution energies by 0.01 eV on average (0.3% of their size, and 0.03 eV at most).", "host": {"name": "Mo₃Si", "structure": "Cr₃Si type (A15)", "space_group": "Pm-3n (223)", "r²SCAN lattice constants, Å": [4.884, 4.884, 4.884], "r²SCAN bulk modulus, GPa": 264, "supercell": "128 sites, at least 13.81 Å from their images", "formation energy, eV per atom": {"r²SCAN": -0.33, "PBEsol": -0.37, "RPBE": -0.31, "optB86b-vdW": -0.31}, "r²SCAN mean Bader charges, e": {"Mo": 0.21, "Si": -0.62}, "r²SCAN chemical potentials, in eV from the pure elements'": {"Mo-rich": {"Mo": 0.0, "Si": -1.32}, "Si-rich": {"Mo": -0.44, "Si": 0.0}}}, "sites": {"on the Mo site": {"solution energy, eV": {"against pure Mo": {"r²SCAN": 2.9, "PBEsol": 2.7, "RPBE": 2.93, "optB86b-vdW": 2.51}, "Mo-rich": {"r²SCAN": 2.9, "PBEsol": 2.7, "RPBE": 2.93, "optB86b-vdW": 2.51}, "Si-rich": {"r²SCAN": 2.46, "PBEsol": 2.21, "RPBE": 2.53, "optB86b-vdW": 2.1}}, "agreement": "r²SCAN, PBEsol, RPBE and optB86b-vdW put its value against pure Mo from 2.51 to 2.93 eV, a spread of 14% of r²SCAN's value.", "in r²SCAN": {"guest's nearest atoms' distances, Å": {"Mo": [2.47, 2.48, 3.04, 3.04, 3.04, 3.04, 3.04, 3.04, 3.04, 3.04], "Si": [2.77, 2.77, 2.78, 2.78]}, "guest's Bader charge, e": 1.0, "guest's Bader volume, Å³": 10.1, "guest's moment, μB": 0.0, "relaxation volume, Å³": 6.5, "those distances in the perfect crystal, Å": {"Mo": [2.44, 2.44, 2.99, 2.99, 2.99, 2.99, 2.99, 2.99, 2.99, 2.99], "Si": [2.73, 2.73, 2.73, 2.73]}, "guest's distance from the site, Å": 0.0, "largest move of a host atom, Å": 0.05, "strain energy of the fixed cell, eV": 0.02, "atoms around the guest (x y z from it, Å)": "Mo 2.47 0.00 0.00; Mo -2.48 0.00 0.00; Si 1.23 2.48 0.00; Si 1.23 -2.48 0.00; Si -1.24 0.00 -2.49; Si -1.24 0.00 2.49; Mo 1.24 1.23 -2.48; Mo 1.24 -1.23 -2.48; Mo -1.25 -2.48 -1.23; Mo 1.24 -1.23 2.48; Mo 1.24 1.23 2.48; Mo -1.25 -2.48 1.23; Mo -1.25 2.48 -1.23; Mo -1.25 2.48 1.23"}}, "on the Si site": {"solution energy, eV": {"against pure Si": {"r²SCAN": 5.32, "PBEsol": 5.23, "RPBE": 5.16, "optB86b-vdW": 4.79}, "Mo-rich": {"r²SCAN": 4.0, "PBEsol": 3.75, "RPBE": 3.93, "optB86b-vdW": 3.57}, "Si-rich": {"r²SCAN": 5.32, "PBEsol": 5.23, "RPBE": 5.16, "optB86b-vdW": 4.79}}, "agreement": "r²SCAN, PBEsol, RPBE and optB86b-vdW put its value against pure Si from 4.79 to 5.32 eV, a spread of 10% of r²SCAN's value.", "in r²SCAN": {"guest's nearest atoms' distances, Å": {"Mo": [2.83, 2.83, 2.83, 2.83, 2.83, 2.83, 2.83, 2.83, 2.83, 2.83, 2.83, 2.83]}, "guest's Bader charge, e": 1.02, "guest's Bader volume, Å³": 10.2, "guest's moment, μB": 0.0, "relaxation volume, Å³": 10.7, "those distances in the perfect crystal, Å": {"Mo": [2.73, 2.73, 2.73, 2.73, 2.73, 2.73, 2.73, 2.73, 2.73, 2.73, 2.73, 2.73]}, "guest's distance from the site, Å": 0.0, "largest move of a host atom, Å": 0.1, "strain energy of the fixed cell, eV": 0.05, "atoms around the guest (x y z from it, Å)": "Mo -1.24 0.00 -2.54; Mo 1.24 0.00 -2.54; Mo -1.24 0.00 2.54; Mo -2.54 -1.23 0.00; Mo 1.24 0.00 2.54; Mo -2.54 1.23 0.00; Mo 0.00 -2.54 -1.23; Mo 2.54 1.23 0.00; Mo 0.00 -2.54 1.24; Mo 0.00 2.54 -1.23; Mo 2.54 -1.23 0.00; Mo 0.00 2.54 1.24"}}}, "compared": {"Mo-rich": {"lowest of these sites": {"r²SCAN": "Mo site", "PBEsol": "Mo site", "RPBE": "Mo site", "optB86b-vdW": "Mo site"}, "each route's highest saddle over the guest on its lowest site, eV": {"by Mo vacancies": {"r²SCAN": 4.86, "PBEsol": 4.98, "RPBE": 4.4, "optB86b-vdW": 4.67}}}, "Si-rich": {"lowest of these sites": {"r²SCAN": "Mo site", "PBEsol": "Mo site", "RPBE": "Mo site", "optB86b-vdW": "Mo site"}, "each route's highest saddle over the guest on its lowest site, or in a pair with a vacancy where that lies lower, eV": {"by Mo vacancies": {"r²SCAN": 4.42, "PBEsol": 4.49, "RPBE": 4.02, "optB86b-vdW": 4.26}}, "such a pair's depth under the lowest site, with its vacancy paid for and with no clusters, eV": {"on Mo sites": {"r²SCAN": -0.16, "PBEsol": -0.31, "RPBE": 0.03, "optB86b-vdW": -0.26}}}}, "run_times": ["r²SCAN relaxation of the perfect supercell, in our DFT code (128 atoms): 153 s on 16 vCPUs (Intel Xeon).", "r²SCAN single points at the full cutoff, on the fine mesh with a search for lower electronic states, and on the coarse mesh, in our DFT code, 3 runs (128 atoms): 40 to 44 s each on one H100.", "single points in PBEsol, RPBE, optB86b-vdW, in our DFT code, 3 runs (128 atoms): 12 to 17 s each on one H100.", "relaxations of a reference crystal or molecule in each functional, in our DFT code, 8 runs (1 to 8 atoms): 5 to 21 s each on 8 vCPUs (AMD EPYC, Intel Xeon 6975P-C).", "a search for single sites' forms with the learned potential PET-MAD-S 1.6, which only proposes structures, 2 runs (128 atoms): 82 to 87 s each on 4 vCPUs (AMD EPYC).", "r²SCAN relaxations of one site, in our DFT code, 2 runs (128 atoms): 155 to 181 s each on 8 vCPUs (AMD EPYC 9755)."]}